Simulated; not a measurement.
{"formula": "FeRu2Al3", "space_group": "P4/mmm", "property": "magnetocrystalline anisotropy and orbital moments", "method": {"name": "r²SCAN with spin–orbit coupling, in the projected form, by second variation, summed by tetrahedra", "program": "dft", "known_error": "On 20 ferromagnetic metals in our tests, given their measured structures and orders, it had the measured easy direction for 16 and the anisotropy constant within a factor of two for 10, but another order can reverse its sign. r²SCAN has no unique form for spins that can tilt. On 60 random magnets with small cells, in the DFT code but with smearing, older PAW data and coarser k-meshes, the spin–orbit part in its multicollinear form, which we trust less, differed from the projected form's by a median of 21%, and had the other sign for 6. In the projected form, second variation came within 10% of self-consistent runs for 56 of the 58 of those that had both."}, "notes": ["In the calculated order, spins are opposed in half of the Fe–Fe pairs at 3.06 Å and in all at 4.33 Å. The real crystal's pattern can be another.", "The anisotropy is for 0 K, and includes the dipolar energy. We haven't tested the orbital moments against measurements.", "The remaining notes are on the crystal's structure and ground state.", "r²SCAN puts the magnetic metals Cr, Fe and Co too low in energy beside many of their compounds, so one that has been made can seem unstable, most of all where that element is among its competing phases.", "r²SCAN can give a metal moments that are too large, or that the real one lacks, and can choose the wrong order."], "caution": "The crystal's structure or ground state is in some doubt; see the notes after the results.", "values": {"anisotropy_constant_MJ_per_m3": -1.14, "anisotropy_energy_meV_per_magnetic_atom": -0.56, "easy_plane_at_right_angles_to": "c", "direction_is_clear_of_the_k_point_error": true, "orbital_moments_μB": {"spins along c": {"Fe": 0.044, "Ru": 0.006}, "spins along a": {"Fe": 0.054, "Ru": 0.01}}}, "structure": {"cell": {"a": 3.06, "c": 8.461}, "sites": [["Fe", "1a", 0, 0, 0], ["Ru", "2g", 0, 0, 0.3213], ["Al", "1d", 0.5, 0.5, 0.5], ["Al", "2h", 0.5, 0.5, 0.1682]], "relaxed_in": "r²SCAN", "starting_structure": "a calculated one from the Alexandria database"}, "ground_state": {"method": "r²SCAN", "program": "dft", "energy_above_hull_meV_per_atom": 62, "magnetic_order": "antiferromagnetic"}, "notes_on_the_results": {"notes": ["Spin–orbit coupling is added to the collinear state by second variation. In r²SCAN the spin moments within atomic spheres are Fe ±2.56, Ru ±0.12 μB.", "The spins lie in the plane at right angles to c. Along c they cost 0.56 meV per magnetic atom more, so K = −1.14 MJ/m³, to within about 0.04 from the k-points and how they are summed. The order has less symmetry than the crystal, and this is for the domain whose spins are reversed by the shortest step along b and kept by that along a.", "In meV per magnetic atom, the energy along a less that along c is made of −0.55 from spin–orbit coupling in second variation with smearing, +0.01 from removing the smearing and −0.02 from the dipolar fields between the atoms (without a sample's shape). Half the change in each element's spin–orbit energy is Fe −0.23, Ru −0.32, Al +0.00. That splits what two elements cause together equally between them, and would add up to the first part if second order were exact.", "Orbital moments are means over a site's atoms, projected on orthogonalised (Löwdin) atomic orbitals, in second variation, and positive where parallel to the atom's spin.", "The dipolar part is summed over the spin density of the run without spin–orbit coupling. It leaves out each atom's field on itself, taking an atom to be all the points that lie nearest to it.", "In its projected form, r²SCAN sees the spin density only along the direction that is being tested, so a tilt of the spins away from that direction has no exchange field.", "The finest k-mesh has 2,304 points. The directions' energies are summed on it by tetrahedra, which have no smearing but converge more slowly with the k-mesh. The density, the spin and orbital moments and the elements' shares have a Gaussian smearing of 0.1 eV. The PAW data and the cutoff, of 561 eV, are the defaults of the DFT code.", "The remaining notes are on the crystal's structure and ground state.", "In its magnetic order, a distortion strains the crystal by up to 0.5%, which is averaged out in the structure that is given."]}, "run_times": {"this_property": ["r²SCAN single point (12 atoms, 288 k-points, spin-polarised): 20 s on 4 vCPUs (Intel Xeon).", "NumPy and SciPy, dipolar sum over the spin density: 5 s on 4 vCPUs (Intel Xeon).", "r²SCAN single point with force-theorem magnetic anisotropy, continued from the converged state (12 atoms, 288 k-points, 2,304-point k-mesh for the non-self-consistent bands, spin-polarised): 4.6 min on 4 vCPUs (Intel Xeon).", "Together these used 20 vCPU-minutes."]}}